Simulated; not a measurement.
{"series": "Core levels of the products of the adsorption of EtCOOH on amorphous SiO₂", "what_changes": "how the surface is ended", "about": "These values are gathered from the members' own records, and the series may have further members that aren't given here. A pair of members is compared in the methods that have both. The methods disagree on it if two put it in opposite orders, each by more than any stated margin, and it's otherwise too close to tell if one is within that margin. Signs are counted likewise. A percentage is null where the mean size is within the margin. Agreement between methods doesn't show that they're right.", "quantities": [{"quantity": "O 1s binding energy from the clean face's vacuum level, in eV", "methods_and_checks": ["Plane-wave PAW DFT in VASP 6.6.1, as the difference of total energies with and without a core hole, corrected on a surface for the hole's periodic images. Each functional takes the same structure, which r²SCAN+rVV10 in our DFT code relaxed, mostly from a learned potential's proposal. Each element's binding energies are tied to one measured line, so the functionals' agreement on their size shows little, and it's their changes between members that test them. The runs have a frozen core, and on our test molecules r²SCAN's 2p shifts of Al, Si, P and S were on average 6 to 7% larger than all-electron PySCF's, by up to 0.6 eV, and some metals' were off by as large a share or more. A small shift whose initial- and final-state parts nearly cancel can be off by a larger one. A member with unlike atoms of an element gives the sort that its note names. Unless the quantity names an element, that atom can be of another element from one member to the next, as the one that binds comes first. Outside metals each face has its own zero, its vacuum level, so a change of binding energy between faces includes that of their potentials, and spectra wouldn't show it as it stands. Members can differ in their site and coverage, and their own records have the known errors."], "members": [{"member": "amorphous SiO₂ with 4.1 Si–CH₃ per nm²", "note": "1s of O in C3H6O2, bonded to C, and to Si of the surface; its sort is unchecked against measurements", "r²SCAN": 537.01, "HSE06": 537.0, "PBEsol": 537.05}, {"member": "amorphous SiO₂ with 2.1 OSiMe₃ and 2.1 OH per nm²", "note": "1s of O in C3H6O2, bonded to C, and to Si of the surface; its sort is unchecked against measurements", "r²SCAN": 536.56, "HSE06": 536.53, "PBEsol": 536.59}, {"member": "dried amorphous SiO₂, with strained, exposed Si and 1.4 free OH per nm²", "note": "1s of O in C3H5O2, bonded to C, and to Si of the surface; its sort is unchecked against measurements", "r²SCAN": 539.08, "HSE06": 539.09, "PBEsol": 539.08}], "agreement": {"margin": 0.1, "all methods": {"on_each_member's_sign": {"agree": 3, "disagree": 0}, "on_each_pair's_order": {"agree": 3, "disagree": 0}}, "HSE06 against r²SCAN": {"on_each_member's_sign": {"agree": 3, "disagree": 0}, "on_each_pair's_order": {"agree": 3, "disagree": 0}, "mean_absolute_difference_as_percent_of_the_mean_size": 0.0, "mean_absolute_difference_in_changes_between_members_as_percent_of_their_mean_size": 1.6}, "PBEsol against r²SCAN": {"on_each_member's_sign": {"agree": 3, "disagree": 0}, "on_each_pair's_order": {"agree": 3, "disagree": 0}, "mean_difference": 0.0233, "mean_absolute_difference_as_percent_of_the_mean_size": 0.0, "mean_absolute_difference_in_changes_between_members_as_percent_of_their_mean_size": 1.6}}}, {"quantity": "shift from free EtCOOH's O bonded to C, in eV", "methods_and_checks": ["Plane-wave PAW DFT in VASP 6.6.1, as the difference of total energies with and without a core hole, corrected on a surface for the hole's periodic images. Each functional takes the same structure, which r²SCAN+rVV10 in our DFT code relaxed, mostly from a learned potential's proposal. Each element's binding energies are tied to one measured line, so the functionals' agreement on their size shows little, and it's their changes between members that test them. The runs have a frozen core, and on our test molecules r²SCAN's 2p shifts of Al, Si, P and S were on average 6 to 7% larger than all-electron PySCF's, by up to 0.6 eV, and some metals' were off by as large a share or more. A small shift whose initial- and final-state parts nearly cancel can be off by a larger one. A member with unlike atoms of an element gives the sort that its note names. Unless the quantity names an element, that atom can be of another element from one member to the next, as the one that binds comes first. Outside metals each face has its own zero, its vacuum level, so a change of binding energy between faces includes that of their potentials, and spectra wouldn't show it as it stands. Members can differ in their site and coverage, and their own records have the known errors."], "members": [{"member": "amorphous SiO₂ with 4.1 Si–CH₃ per nm²", "note": "1s of O in C3H6O2, bonded to C, and to Si of the surface; counted from free EtCOOH's O bonded to C; its sort is unchecked against measurements", "HSE06": -1.06, "PBEsol": -1.07}, {"member": "amorphous SiO₂ with 2.1 OSiMe₃ and 2.1 OH per nm²", "note": "1s of O in C3H6O2, bonded to C, and to Si of the surface; counted from free EtCOOH's O bonded to C; its sort is unchecked against measurements", "HSE06": -1.53, "PBEsol": -1.53}, {"member": "dried amorphous SiO₂, with strained, exposed Si and 1.4 free OH per nm²", "note": "1s of O in C3H5O2, bonded to C, and to Si of the surface; counted from free EtCOOH's O bonded to C; its sort is unchecked against measurements", "HSE06": 1.03, "PBEsol": 0.95}]}, {"quantity": "C 1s binding energy from the clean face's vacuum level, in eV", "methods_and_checks": ["Plane-wave PAW DFT in VASP 6.6.1, as the difference of total energies with and without a core hole, corrected on a surface for the hole's periodic images. Each functional takes the same structure, which r²SCAN+rVV10 in our DFT code relaxed, mostly from a learned potential's proposal. Each element's binding energies are tied to one measured line, so the functionals' agreement on their size shows little, and it's their changes between members that test them. The runs have a frozen core, and on our test molecules r²SCAN's 2p shifts of Al, Si, P and S were on average 6 to 7% larger than all-electron PySCF's, by up to 0.6 eV, and some metals' were off by as large a share or more. A small shift whose initial- and final-state parts nearly cancel can be off by a larger one. A member with unlike atoms of an element gives the sort that its note names. Unless the quantity names an element, that atom can be of another element from one member to the next, as the one that binds comes first. Outside metals each face has its own zero, its vacuum level, so a change of binding energy between faces includes that of their potentials, and spectra wouldn't show it as it stands. Members can differ in their site and coverage, and their own records have the known errors."], "members": [{"member": "amorphous SiO₂ with 4.1 Si–CH₃ per nm²", "note": "1s of C in C3H6O2, bonded to 2 O and C, and to C of the surface; its sort is unchecked against measurements", "r²SCAN": 293.07, "HSE06": 293.2, "PBEsol": 293.05}, {"member": "amorphous SiO₂ with 2.1 OSiMe₃ and 2.1 OH per nm²", "note": "1s of C in C3H6O2, bonded to 2 O and C, and to C of the surface; its sort is unchecked against measurements", "r²SCAN": 292.62, "HSE06": 292.73, "PBEsol": 292.59}, {"member": "dried amorphous SiO₂, with strained, exposed Si and 1.4 free OH per nm²", "note": "1s of C in C3H5O2, bonded to 2 O and C; its own record has a doubt; its sort is unchecked against measurements. Its energy was slow to settle, probably as electrons drifted into a level that the hole pulls down, so every functional's value may include some or all of that transfer.", "HSE06": 295.22, "PBEsol": 294.81}]}, {"quantity": "shift from free EtCOOH's C bonded to 2 O and C, in eV", "methods_and_checks": ["Plane-wave PAW DFT in VASP 6.6.1, as the difference of total energies with and without a core hole, corrected on a surface for the hole's periodic images. Each functional takes the same structure, which r²SCAN+rVV10 in our DFT code relaxed, mostly from a learned potential's proposal. Each element's binding energies are tied to one measured line, so the functionals' agreement on their size shows little, and it's their changes between members that test them. The runs have a frozen core, and on our test molecules r²SCAN's 2p shifts of Al, Si, P and S were on average 6 to 7% larger than all-electron PySCF's, by up to 0.6 eV, and some metals' were off by as large a share or more. A small shift whose initial- and final-state parts nearly cancel can be off by a larger one. A member with unlike atoms of an element gives the sort that its note names. Unless the quantity names an element, that atom can be of another element from one member to the next, as the one that binds comes first. Outside metals each face has its own zero, its vacuum level, so a change of binding energy between faces includes that of their potentials, and spectra wouldn't show it as it stands. Members can differ in their site and coverage, and their own records have the known errors."], "members": [{"member": "amorphous SiO₂ with 4.1 Si–CH₃ per nm²", "note": "1s of C in C3H6O2, bonded to 2 O and C, and to C of the surface; counted from free EtCOOH's C bonded to 2 O and C; its sort is unchecked against measurements", "r²SCAN": -1.9, "HSE06": -2.0, "PBEsol": -1.82}, {"member": "amorphous SiO₂ with 2.1 OSiMe₃ and 2.1 OH per nm²", "note": "1s of C in C3H6O2, bonded to 2 O and C, and to C of the surface; counted from free EtCOOH's C bonded to 2 O and C; its sort is unchecked against measurements", "r²SCAN": -2.35, "HSE06": -2.47, "PBEsol": -2.28}, {"member": "dried amorphous SiO₂, with strained, exposed Si and 1.4 free OH per nm²", "note": "1s of C in C3H5O2, bonded to 2 O and C; counted from free EtCOOH's C bonded to 2 O and C; its own record has a doubt; its sort is unchecked against measurements. Its energy was slow to settle, probably as electrons drifted into a level that the hole pulls down, so every functional's value may include some or all of that transfer.", "HSE06": 0.02, "PBEsol": -0.07}]}, {"quantity": "shift from free EtCOOH's O bonded to H and C, in eV", "methods_and_checks": ["Plane-wave PAW DFT in VASP 6.6.1, as the difference of total energies with and without a core hole, corrected on a surface for the hole's periodic images. Each functional takes the same structure, which r²SCAN+rVV10 in our DFT code relaxed, mostly from a learned potential's proposal. Each element's binding energies are tied to one measured line, so the functionals' agreement on their size shows little, and it's their changes between members that test them. The runs have a frozen core, and on our test molecules r²SCAN's 2p shifts of Al, Si, P and S were on average 6 to 7% larger than all-electron PySCF's, by up to 0.6 eV, and some metals' were off by as large a share or more. A small shift whose initial- and final-state parts nearly cancel can be off by a larger one. A member with unlike atoms of an element gives the sort that its note names. Unless the quantity names an element, that atom can be of another element from one member to the next, as the one that binds comes first. Outside metals each face has its own zero, its vacuum level, so a change of binding energy between faces includes that of their potentials, and spectra wouldn't show it as it stands. Members can differ in their site and coverage, and their own records have the known errors."], "members": [{"member": "amorphous SiO₂ with 4.1 Si–CH₃ per nm²", "note": "1s of O in C3H6O2, bonded to H and C; counted from free EtCOOH's O bonded to H and C; its sort is unchecked against measurements", "r²SCAN": -2.11, "HSE06": -2.12, "PBEsol": -2.12}, {"member": "amorphous SiO₂ with 2.1 OSiMe₃ and 2.1 OH per nm²", "note": "1s of O in C3H6O2, bonded to H and C; counted from free EtCOOH's O bonded to H and C; its sort is unchecked against measurements", "r²SCAN": -2.66, "HSE06": -2.67, "PBEsol": -2.69}], "agreement": {"margin": 0.1, "all methods": {"on_each_member's_sign": {"agree": 2, "disagree": 0}, "on_each_pair's_order": {"agree": 1, "disagree": 0}}, "HSE06 against r²SCAN": {"on_each_member's_sign": {"agree": 2, "disagree": 0}, "on_each_pair's_order": {"agree": 1, "disagree": 0}, "mean_absolute_difference_as_percent_of_the_mean_size": 0.4, "mean_absolute_difference_in_changes_between_members_as_percent_of_their_mean_size": 0.0}, "PBEsol against r²SCAN": {"on_each_member's_sign": {"agree": 2, "disagree": 0}, "on_each_pair's_order": {"agree": 1, "disagree": 0}, "mean_difference": -0.02, "mean_absolute_difference_as_percent_of_the_mean_size": 0.8, "mean_absolute_difference_in_changes_between_members_as_percent_of_their_mean_size": 3.6}}}, {"quantity": "shift from free EtCOOH's C bonded to 3 H and C, in eV", "methods_and_checks": ["Plane-wave PAW DFT in VASP 6.6.1, as the difference of total energies with and without a core hole, corrected on a surface for the hole's periodic images. Each functional takes the same structure, which r²SCAN+rVV10 in our DFT code relaxed, mostly from a learned potential's proposal. Each element's binding energies are tied to one measured line, so the functionals' agreement on their size shows little, and it's their changes between members that test them. The runs have a frozen core, and on our test molecules r²SCAN's 2p shifts of Al, Si, P and S were on average 6 to 7% larger than all-electron PySCF's, by up to 0.6 eV, and some metals' were off by as large a share or more. A small shift whose initial- and final-state parts nearly cancel can be off by a larger one. A member with unlike atoms of an element gives the sort that its note names. Unless the quantity names an element, that atom can be of another element from one member to the next, as the one that binds comes first. Outside metals each face has its own zero, its vacuum level, so a change of binding energy between faces includes that of their potentials, and spectra wouldn't show it as it stands. Members can differ in their site and coverage, and their own records have the known errors."], "members": [{"member": "amorphous SiO₂ with 4.1 Si–CH₃ per nm²", "note": "1s of C in C3H6O2, bonded to 3 H and C; counted from free EtCOOH's C bonded to 3 H and C; its sort is unchecked against measurements", "r²SCAN": -1.12, "HSE06": -1.13, "PBEsol": -1.17}, {"member": "amorphous SiO₂ with 2.1 OSiMe₃ and 2.1 OH per nm²", "note": "1s of C in C3H6O2, bonded to 3 H and C; counted from free EtCOOH's C bonded to 3 H and C; its sort is unchecked against measurements", "r²SCAN": -1.22, "HSE06": -1.23, "PBEsol": -1.26}, {"member": "dried amorphous SiO₂, with strained, exposed Si and 1.4 free OH per nm²", "note": "1s of C in C3H5O2, bonded to 3 H and C; counted from free EtCOOH's C bonded to 3 H and C; its sort is unchecked against measurements", "r²SCAN": 0.25, "HSE06": 0.26, "PBEsol": 0.2}], "agreement": {"margin": 0.1, "all methods": {"on_each_member's_sign": {"agree": 3, "disagree": 0}, "on_each_pair's_order": {"agree": 2, "disagree": 0, "too_close_to_tell": 1}}, "HSE06 against r²SCAN": {"on_each_member's_sign": {"agree": 3, "disagree": 0}, "on_each_pair's_order": {"agree": 2, "disagree": 0, "too_close_to_tell": 1}, "mean_difference": -0.00333, "mean_absolute_difference_as_percent_of_the_mean_size": 1.2, "mean_absolute_difference_in_changes_between_members_as_percent_of_their_mean_size": 1.4}, "PBEsol against r²SCAN": {"on_each_member's_sign": {"agree": 3, "disagree": 0}, "on_each_pair's_order": {"agree": 2, "disagree": 0, "too_close_to_tell": 1}, "mean_difference": -0.0467, "mean_absolute_difference_as_percent_of_the_mean_size": 5.4, "mean_absolute_difference_in_changes_between_members_as_percent_of_their_mean_size": 0.7}}}, {"quantity": "shift from free EtCOOH's C bonded to 2 H and 2 C, in eV", "methods_and_checks": ["Plane-wave PAW DFT in VASP 6.6.1, as the difference of total energies with and without a core hole, corrected on a surface for the hole's periodic images. Each functional takes the same structure, which r²SCAN+rVV10 in our DFT code relaxed, mostly from a learned potential's proposal. Each element's binding energies are tied to one measured line, so the functionals' agreement on their size shows little, and it's their changes between members that test them. The runs have a frozen core, and on our test molecules r²SCAN's 2p shifts of Al, Si, P and S were on average 6 to 7% larger than all-electron PySCF's, by up to 0.6 eV, and some metals' were off by as large a share or more. A small shift whose initial- and final-state parts nearly cancel can be off by a larger one. A member with unlike atoms of an element gives the sort that its note names. Unless the quantity names an element, that atom can be of another element from one member to the next, as the one that binds comes first. Outside metals each face has its own zero, its vacuum level, so a change of binding energy between faces includes that of their potentials, and spectra wouldn't show it as it stands. Members can differ in their site and coverage, and their own records have the known errors."], "members": [{"member": "amorphous SiO₂ with 4.1 Si–CH₃ per nm²", "note": "1s of C in C3H6O2, bonded to 2 H and 2 C; counted from free EtCOOH's C bonded to 2 H and 2 C; its sort is unchecked against measurements", "r²SCAN": -1.47, "HSE06": -1.48, "PBEsol": -1.49}, {"member": "amorphous SiO₂ with 2.1 OSiMe₃ and 2.1 OH per nm²", "note": "1s of C in C3H6O2, bonded to 2 H and 2 C; counted from free EtCOOH's C bonded to 2 H and 2 C; its sort is unchecked against measurements", "r²SCAN": -1.85, "HSE06": -1.86, "PBEsol": -1.87}, {"member": "dried amorphous SiO₂, with strained, exposed Si and 1.4 free OH per nm²", "note": "1s of C in C3H5O2, bonded to 2 H and 2 C; counted from free EtCOOH's C bonded to 2 H and 2 C; its sort is unchecked against measurements", "r²SCAN": 0.03, "HSE06": 0.04}]}, {"quantity": "shift from the substrate's own line, of a surface atom that the species has changed, in eV", "methods_and_checks": ["Plane-wave PAW DFT in VASP 6.6.1, as the difference of total energies with and without a core hole, corrected on a surface for the hole's periodic images. Each functional takes the same structure, which r²SCAN+rVV10 in our DFT code relaxed, mostly from a learned potential's proposal. Each element's binding energies are tied to one measured line, so the functionals' agreement on their size shows little, and it's their changes between members that test them. The runs have a frozen core, and on our test molecules r²SCAN's 2p shifts of Al, Si, P and S were on average 6 to 7% larger than all-electron PySCF's, by up to 0.6 eV, and some metals' were off by as large a share or more. A small shift whose initial- and final-state parts nearly cancel can be off by a larger one. A member with unlike atoms of an element gives the sort that its note names. Unless the quantity names an element, that atom can be of another element from one member to the next, as the one that binds comes first. Outside metals each face has its own zero, its vacuum level, so a change of binding energy between faces includes that of their potentials, and spectra wouldn't show it as it stands. Members can differ in their site and coverage, and their own records have the known errors."], "members": [{"member": "amorphous SiO₂ with 4.1 Si–CH₃ per nm²", "note": "2p3/2 of surface Si bonded to 3 O, and to O of the species; its sort is unchecked against measurements", "r²SCAN": -0.21, "HSE06": -0.19, "PBEsol": -0.19}, {"member": "amorphous SiO₂ with 2.1 OSiMe₃ and 2.1 OH per nm²", "note": "2p3/2 of surface Si bonded to O and 2 C, and to O of the species; its sort is unchecked against measurements", "r²SCAN": -2.17, "HSE06": -2.19, "PBEsol": -2.04}, {"member": "dried amorphous SiO₂, with strained, exposed Si and 1.4 free OH per nm²", "note": "2p3/2 of surface Si bonded to 3 O, and to O of the species; its sort is unchecked against measurements", "r²SCAN": 0.73, "HSE06": 0.76, "PBEsol": 0.72}], "agreement": {"margin": 0.1, "all methods": {"on_each_member's_sign": {"agree": 3, "disagree": 0}, "on_each_pair's_order": {"agree": 3, "disagree": 0}}, "HSE06 against r²SCAN": {"on_each_member's_sign": {"agree": 3, "disagree": 0}, "on_each_pair's_order": {"agree": 3, "disagree": 0}, "mean_absolute_difference_as_percent_of_the_mean_size": 2.3, "mean_absolute_difference_in_changes_between_members_as_percent_of_their_mean_size": 1.7}, "PBEsol against r²SCAN": {"on_each_member's_sign": {"agree": 3, "disagree": 0}, "on_each_pair's_order": {"agree": 3, "disagree": 0}, "mean_difference": 0.0467, "mean_absolute_difference_as_percent_of_the_mean_size": 5.1, "mean_absolute_difference_in_changes_between_members_as_percent_of_their_mean_size": 4.8}}}]}